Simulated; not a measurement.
{"property": "how strain changes a hop's barrier", "host": "β-Si3N4", "formula": "Si3N4", "defect": "an interstitial Ar", "symbol": "Ar_i", "method": "Plane-wave PAW DFT, in a supercell of 168 sites with one k-point away from Γ, Gaussian smearing of 0.01 eV and no symmetry, at 0 K and without vibrations, dispersion or spin–orbit coupling. The starts are the lowest form and the highest saddle of the lowest path for long-range travel that a search with elastic bands had found in r²SCAN, without strain and with an older build. r²SCAN relaxed the atoms to 0.005 eV/Å without strain, and to 0.01 at each strain of the series. The saddle, to twice those forces, came from a minimum-mode search that tested its curvature and order once but not its ends, and was mostly followed by relaxations across that mode and our own Newton steps along it. HSE06 and PBEsol each moved the atoms again, without strain. Each method has its own lattice and elastic constants, and its cutoff's middle is 570 eV in r²SCAN, 510 eV in HSE06 and 510 eV in PBEsol. Each relaxed cell was searched for lower electronic states. A strained one starts from the unstrained structure and magnetic order, so another form may come lower under strain. Dipoles come from the stress less the perfect supercell's, averaged over the defect's own symmetry.", "known_error": "This kind missed its check against measurements. The main methods missed five measured migration volumes, all small, by 93% of their mean size on average. Only one was in a host with a gap, germanium, where r²SCAN has the right sign but over twice the size. No saddle's anisotropy was checked. A migration volume can depend on the supercell's size, mostly in oxides and Ge. In r²SCAN a larger supercell changed 13 of 77 migration volumes by over 10% and 0.5 Å³, with a median of 19% among those. Ten of them were among the 32 in oxides, and two among the five in Ge.", "definitions": "Strain and stress are positive in tension. The conventional cell's a lies along x and its b in the plane of x and y, and tensors are listed as xx, yy, zz, yz, xz and xy. The elastic dipole is minus the formation energy's slope in the strain, with the atoms' chemical potentials fixed. The relaxation volume is that energy's slope in the pressure, where 1 Å³ is 6.24 meV/GPa. It's the crystal's change of volume at a fixed number of sites. An atom's listed neighbours are only its nearest, and may leave out bonds that are over about a tenth longer. The barrier is the saddle's energy over the lowest form's, which needn't lie beside it, and leaves out the defect's formation. The migration dipole is the saddle's less the mean over the lowest form's orientations, and a positive migration volume means that pressure raises the barrier. Under biaxial strain the crystal is a film on the named plane with a free face, and under uniaxial stress a bar along the named direction with free sides, both by linear elasticity.", "notes": ["This charge needn't be the stable one at a given Fermi level.", "Without strain, one such path runs only along one line, or any equivalent one, and the search found none as low that spreads further."], "host_crystal": {"space_group": "P6_3/m", "a_b_c_Å": {"r²SCAN": [7.605, 7.605, 2.906], "HSE06": [7.598, 7.598, 2.903], "PBEsol": [7.624, 7.624, 2.91]}, "volume_per_atom_Å3": {"r²SCAN": 10.4, "HSE06": 10.36, "PBEsol": 10.46}, "bulk_modulus_GPa": {"r²SCAN": 254, "HSE06": 257, "PBEsol": 241}, "elastic_constants_in_r²SCAN_GPa": {"C11": 436, "C12": 197, "C13": 113, "C33": 569, "C44": 109, "C66": 120}, "band_gap_eV": {"r²SCAN": 4.99, "HSE06": 5.78, "PBEsol": 4.18}, "gap_under_pressure_meV_per_GPa": {"r²SCAN": 14.4, "HSE06": 13.8, "PBEsol": 13.3}}, "lowest_form": {"charge": 0, "net_spin_μB": 0, "structure_in_r²SCAN": {"point_group_within_0.1_Å": "-6", "in_words": "One Ar lies between the sites, with 3 N at 2.58 Å, 3 Si at 2.74 Å, 6 N at 2.83 Å and 6 Si at 3.08 to 3.09 Å.", "nearest_atoms_Å": ["Ar 0.00 0.00 0.00", "N 2.57 -0.19 0.00", "N -1.12 2.32 0.00", "N -1.45 -2.13 0.00", "Si -2.47 1.18 0.00", "Si 2.26 1.55 0.00", "Si 0.21 -2.73 0.00", "N -2.44 0.19 -1.44", "N 1.39 2.01 -1.44", "N 1.05 -2.21 -1.44", "N -2.43 0.19 1.44", "N 1.05 -2.21 1.44", "N 1.39 2.01 1.44", "Si -2.24 -1.55 -1.45", "Si 2.46 -1.17 -1.44", "Si -0.22 2.72 -1.45", "Si 2.46 -1.17 1.45", "Si -0.22 2.72 1.45", "Si -2.24 -1.55 1.45"]}, "Bader_charges_and_volumes_in_r²SCAN": "Ar -0.08 e and 17.2 Å³; the perfect host's N -2.41 e and 15.9 Å³; the perfect host's Si +3.22 e and 3.1 Å³", "elastic_dipole_eV": {"r²SCAN": [12.6, 12.6, -0.7, 0.0, 0.0, 0.0], "HSE06": [12.1, 12.1, -0.6, 0.0, 0.0, 0.0], "PBEsol": [10.7, 10.7, -0.6, 0.0, 0.0, 0.0]}, "relaxation_volume_Å3": {"r²SCAN": 5.4, "HSE06": 5.1, "PBEsol": 4.8}}, "saddle": {"charge": 0, "net_spin_μB": 0, "structure_in_r²SCAN": {"point_group_within_0.1_Å": "-3", "in_words": "One Ar lies between the sites, with 6 N at 2.64 Å and 6 Si at 2.83 Å.", "nearest_atoms_Å": ["Ar 0.00 0.00 0.00", "N 1.10 -2.29 0.72", "N -1.10 2.29 -0.72", "N 2.53 -0.19 -0.72", "N 1.43 2.10 0.72", "N -2.53 0.19 0.72", "N -1.43 -2.10 -0.72", "Si 2.26 1.55 -0.72", "Si -0.21 2.73 0.72", "Si 2.48 -1.18 0.72", "Si 0.21 -2.73 -0.72", "Si -2.26 -1.55 0.72", "Si -2.48 1.18 -0.72"]}, "Bader_charges_and_volumes_in_r²SCAN": "Ar -0.07 e and 17.2 Å³", "elastic_dipole_eV": {"r²SCAN": [12.8, 12.8, -1.4, 0.0, 0.0, 0.0], "HSE06": [12.3, 12.3, -1.3, 0.0, 0.0, 0.0], "PBEsol": [10.8, 10.8, -1.3, 0.0, 0.0, 0.0]}, "relaxation_volume_Å3": {"r²SCAN": 5.3, "HSE06": 5.0, "PBEsol": 4.7}}, "hop": {"largest_moves_between_its_ends": "Ar by (0.0, 0.0, -1.4) Å", "barrier_eV": {"r²SCAN": 0.05, "HSE06": 0.05, "PBEsol": 0.05}, "migration_dipole_eV": {"r²SCAN": [0.2, 0.2, -0.7, 0.0, 0.0, 0.0], "HSE06": [0.2, 0.2, -0.8, 0.0, 0.0, 0.0], "PBEsol": [0.1, 0.1, -0.8, 0.0, 0.0, 0.0]}, "migration_volume_Å3": {"r²SCAN": -0.1, "HSE06": -0.1, "PBEsol": -0.1}, "slopes_of_the_barrier": {"meV_per_%_of_biaxial_strain": {"(0 0 1)": {"r²SCAN": -6, "HSE06": -6, "PBEsol": -6}}, "meV_per_%_of_strain_under_uniaxial_stress": {"[1 0 0]": {"r²SCAN": -2, "HSE06": -2, "PBEsol": -2}}}, "classical_rates_with_an_assumed_prefactor_of_1e13_per_s": {"at_400_°C": "A method's barrier is under 3 kT, so such a rate doesn't apply.", "at_1000_°C": "A method's barrier is under 3 kT, so such a rate doesn't apply."}}, "agreement_of_the_methods": "Each of the defect's volumes and slopes has 3 methods. Of the 2 that aren't close to zero, they agree on every sign, and their range is a median 11% of the largest size.", "series_in_r²SCAN": {"hydrostatic_pressure": {"volume_change_%": [-1.5, 0.0, 1.5], "pressure_GPa": [3.93, 0.0, -3.69], "lowest_form": {"change_in_formation_energy_meV": [129, 0, -126], "mean_distance_from_Ar_to_its_9_nearest_N_Å": [2.738, 2.749, 2.76]}, "saddle": {"change_in_formation_energy_meV": [127, 0, -124], "mean_distance_from_Ar_to_its_6_nearest_N_Å": [2.633, 2.642, 2.651]}, "barrier_eV": [0.047, 0.049, 0.05]}, "biaxial_strain_on_(0 0 1)": {"strain_%": [-2.0, -1.0, 0.0, 1.0, 2.0], "stress_GPa": [-12.22, -6.0, 0.0, 5.76, 11.26], "volume_change_per_unit_strain": 1.6, "lowest_form": {"change_in_formation_energy_meV": [538, 262, 0, -249, -485], "mean_distance_from_Ar_to_its_9_nearest_N_Å": [2.712, 2.731, 2.749, 2.768, 2.787]}, "saddle": {"change_in_formation_energy_meV": [549, 268, 0, -255, -496], "mean_distance_from_Ar_to_its_6_nearest_N_Å": [2.608, 2.625, 2.642, 2.659, 2.678]}, "barrier_eV": [0.06, 0.055, 0.049, 0.043, 0.038]}, "uniaxial_stress_along_[1 0 0]": {"strain_%": [-1.0, 0.0, 1.0], "stress_GPa": [-3.38, 0.0, 3.43], "volume_change_per_unit_strain": 0.46, "lowest_form": {"change_in_formation_energy_meV": [81, 0, -67], "mean_distance_from_Ar_to_its_9_nearest_N_Å": [2.744, 2.749, 2.755]}, "saddle": {"change_in_formation_energy_meV": [83, 0, -68], "mean_distance_from_Ar_to_its_6_nearest_N_Å": [2.637, 2.642, 2.647]}, "barrier_eV": [0.051, 0.049, 0.047]}}, "run_times": ["r²SCAN relaxation and search for lower states of the perfect supercell, in the DFT code (168 atoms): 95 s on 8 vCPUs (AMD EPYC).", "r²SCAN relaxation and search for lower states, in the DFT code (169 atoms): 101 s on 8 vCPUs (AMD EPYC).", "r²SCAN relaxations and searches for lower states under strain of the perfect supercell, in the DFT code, 3 runs (168 atoms): 158 to 314 s each on 8 vCPUs (AMD EPYC).", "r²SCAN relaxations and searches for lower states under strain, in the DFT code (169 atoms): 691 s on 8 vCPUs (AMD EPYC).", "r²SCAN saddle search and search for lower states, in the DFT code (169 atoms): 651 s on 8 vCPUs (Intel Xeon).", "r²SCAN saddle searches and searches for lower states under strain, in the DFT code (169 atoms): 606 s on 8 vCPUs (AMD EPYC).", "HSE06 relaxation and search for lower states of the perfect supercell, in the DFT code (168 atoms): 25 s on one H200.", "HSE06 relaxation and search for lower states, in the DFT code (169 atoms): 24 s on one H200.", "HSE06 saddle search and search for lower states, in the DFT code (169 atoms): 21 s on one H200.", "PBEsol relaxation and search for lower states of the perfect supercell, in the DFT code (168 atoms): 61 s on 8 vCPUs (AMD EPYC).", "PBEsol relaxation and search for lower states, in the DFT code (169 atoms): 51 s on 8 vCPUs (AMD EPYC).", "PBEsol saddle search and search for lower states, in the DFT code (169 atoms): 127 s on 8 vCPUs (Intel Xeon)."]}